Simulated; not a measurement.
{"formula": "BaSrCuO3", "space_group": "C2/m", "property": "band gap", "method": {"name": "HSE06, without phonons or spin–orbit coupling", "program": "dft", "known_error": "In our tests on nine magnetic oxides of copper, HSE06's gap was always wider than the measured one, by 1.4 eV on average."}, "notes": ["Whether the gap is direct is judged in the zone of the magnetic cell, which is twice as large as the crystal's primitive cell and folds its bands.", "Excitations within a partly filled d shell can absorb light far below this gap.", "The remaining notes are on the crystal's structure and ground state.", "r²SCAN can choose the wrong magnetic order, or give one to a crystal that really has none."], "values": {"band_gap_eV": 2.73, "gap_type": "indirect", "least_direct_gap_eV": 3.24, "sizes_of_the_largest_moments_within_atomic_spheres_μB": {"Cu": 0.62}}, "structure": {"cell": {"a": 13.33, "b": 4, "c": 7.347, "beta": 105.8}, "sites": [["Ba", "4i", 0.1452, 0, 0.0751], ["Sr", "4i", 0.1469, 0, 0.5707], ["Cu", "4i", 0.4992, 0, 0.7312], ["O", "4i", 0.0003, 0, 0.2686], ["O", "4i", 0.3474, 0, 0.6608], ["O", "4i", 0.3502, 0, 0.1903]], "relaxed_in": "r²SCAN", "starting_structure": "a calculated one from the Alexandria database"}, "ground_state": {"method": "r²SCAN", "program": "dft", "energy_above_hull_meV_per_atom": 7, "band_gap_eV": 1.09, "magnetic_order": "antiferromagnetic"}, "run_times": {"this_property": ["HSE06 single point with band energies (24 atoms, 18 k-points, bands at 11 k-points, spin-polarised): 77 s on 16 vCPUs (AMD EPYC)."]}}